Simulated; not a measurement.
{"formula": "K3SbSe4", "space_group": "R3c", "property": "effective masses", "method": {"name": "r²SCAN+rVV10 without spin–orbit coupling or phonons, as the bare bands' conductivity masses, averaged over each edge's carriers at 300 K", "program": "The DFT code and BoltzTraP2 26.3.1", "known_error": "In our tests against HSE06 with spin–orbit coupling, r²SCAN's mean masses were 8% off for the electrons of 12 semiconductors and 13% off for the holes of nine, which were mostly too light."}, "notes": ["A carrier's mass is the harmonic mean over directions.", "The distance to the next band is the least at one k-point, among the states within 0.1 eV of the edge.", "Spin–orbit coupling on its heavy atoms can change the masses markedly.", "Spin–orbit coupling splits a degenerate valence top, and can make the holes' density-of-states mass lighter.", "The remaining notes are on the crystal's structure and ground state.", "The gap in r²SCAN+rVV10 is typically 20 to 30% too narrow, by our tests."], "structure": {"cell": {"a": 11.426, "c": 13.335}, "sites": [["K", "18b", 0.0058, 0.4723, 0], ["Sb", "6a", 0, 0, 0.0069], ["Se", "6a", 0, 0, 0.3202], ["Se", "18b", 0.0951, 0.5296, 0.735]], "relaxed_in": "r²SCAN+rVV10", "starting_structure": "a measured one from the Crystallography Open Database"}, "values": {"electron_mass_mₑ": 0.77, "electron_masses_by_direction_mₑ": {"in the ab plane": 0.78, "along c": 0.75}, "electron_density_of_states_mass_mₑ": 0.72, "effective_density_of_conduction_states_at_300_K_per_cm3": 1.5e+19, "conduction_bottom_at": "Γ", "distance_to_the_next_conduction_band_eV": 0.23, "hole_mass_mₑ": 1.6, "hole_masses_by_direction_mₑ": {"in the ab plane": 1.8, "along c": 1.4}, "hole_density_of_states_mass_mₑ": 2.5, "effective_density_of_valence_states_at_300_K_per_cm3": 1e+20, "valence_top_at": "Γ", "distance_to_the_next_valence_band_eV": 0.0}, "ground_state": {"method": "r²SCAN+rVV10", "program": "dft", "energy_above_hull_meV_per_atom": 0, "magnetic_order": "none"}, "notes_on_the_results": {"notes": ["Two bands meet at the valence top."]}, "run_times": {"this_property": ["r²SCAN+rVV10 single point with band energies, 5 runs (16 atoms, 3×3×3 k-mesh): from 10 s (bands at 16 k-points) to 73 s (bands at 320 k-points) on 16 vCPUs (AMD EPYC), summing to 3.7 min.", "BoltzTraP2, band interpolation and Boltzmann transport (16 atoms, 8 bands, 176 irreducible k-points): 5 s on 4 vCPUs (AMD EPYC).", "Together these used 59 vCPU-minutes."]}}